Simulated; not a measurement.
{"formula": "Ag3GeF7", "space_group": "Cm", "property": "Bader charges", "method": {"name": "r²SCAN, with Bader's analysis of the density", "program": "our DFT code", "known_error": "In our tests on over 100 crystals, our DFT code's and VASP's mean charges of an element differed by 0.01 e in the median, and by about 0.3 e at most, in perchlorates, where our DFT code's match a calculation with all the electrons."}, "notes": ["Sites are numbered by element in the order of the structure's list, and are given only where an element's atoms differ by 0.05 e or more.", "A Bader charge is not an oxidation state: in a salt it's usually smaller, and in an alloy it also counts how the atoms share the space.", "Our own script averages the atoms' charges, and gives any maximum of the density on a bond between two like atoms of a non-metal or metalloid to those atoms.", "The remaining notes are on the crystal's structure and ground state.", "r²SCAN puts Cu's and Ag's filled d levels too high, so such a compound's gap is typically 1 to 2 eV too narrow, and can close."], "caution": "The crystal's structure or ground state is in some doubt; see the notes after the results.", "structure": {"cell": {"a": 7.933, "b": 7.545, "c": 5.74, "beta": 116.8}, "sites": [["Ag", "2a", 0, 0, 0], ["Ag", "4b", 0.0199, 0.2334, 0.4023], ["Ge", "2a", 0.5078, 0, 0.9138], ["F", "2a", -0.0115, 0, 0.6073], ["F", "2a", 0.3855, 0, 0.1173], ["F", "2a", 0.6434, 0, 0.7306], ["F", "4b", 0.1632, 0.3291, 0.1262], ["F", "4b", 0.359, 0.1709, 0.7092]], "relaxed_in": "r²SCAN", "starting_structure": "a calculated one from the Alexandria database"}, "values": {"mean_charges_e": {"Ag": 0.8, "Ge": 2.78, "F": -0.74}, "charges_of_unlike_sites_e": {"Ag1": 0.75, "Ag2": 0.82}, "mean_basin_volumes_Å3": {"Ag": 18.7, "Ge": 5.5, "F": 13.1}}, "ground_state": {"method": "r²SCAN", "program": "our DFT code", "energy_above_hull_meV_per_atom": 26, "magnetic_order": "none"}, "notes_on_the_results": {"notes": ["The remaining notes are on the crystal's structure and ground state.", "The crystal's relaxation moved far from the starting structure."]}, "run_times": {"this_property": ["Our DFT code, r²SCAN single point with Bader charges (11 atoms, 245 k-points): 27 s on 4 vCPUs (AMD EPYC)."]}}